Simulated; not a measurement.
{"formula": "La3BeAlS7", "space_group": "P6_3", "property": "point defect", "of": {"defect": "Mg on La's site"}, "method": {"name": "HSE06 supercell at one k-point, with the atoms held where r²SCAN left them after a search in PBEsol, and corrected for its size", "program": "VASP 6.6.1, with our DFT code for the band gap and the permittivities, and pydefect 0.10.1 for the correction", "known_error": "Only two deep acceptors' levels were checked, which were 0.06 and 0.13 eV deeper than measured; it binds localised holes less deeply than our study in r²SCAN, by up to 2 eV in the widest gaps."}, "notes": ["Charges from +1 to −1 were calculated, in a supercell of 48 atoms whose images lie 10.2 Å apart. There, at one mean-value k-point, away from Γ, VASP relaxed nine defect structures with PBEsol, and then, with r²SCAN, the best at each charge that the defect held. A relaxation stops, often at its first step in the second functional, once it is predicted to gain under 4 meV more in the first or 8 meV in the second, and that gain is counted. One that runs out of steps may have up to 50 meV left. The size correction (after Kumagai and Oba) uses a static permittivity of 16.6 to 19.7 by axis.", "This Mg has no valence electron left to give once the defect's charge is −1, so at +1 the further holes are on the host's atoms. Only the nearest neighbours are listed, so longer bonds may be left out.", "The remaining notes are on the crystal's structure and ground state.", "The gap in r²SCAN is typically 20 to 30% too narrow, by our tests."], "caution": "Some of these results are doubtful; see the notes after them.", "values": {"host_band_gap_eV": 3.01, "stable_charges": [1, -1], "transition_levels": [{"charges": "+1/-1", "above_valence_band_eV": 0.74, "below_conduction_band_eV": 2.26}]}, "structure": {"cell": {"a": 10.198, "c": 5.989}, "sites": [["La", "6c", 0.1411, 0.3916, 0], ["Be", "2b", "1/3", "2/3", 0.4126], ["Al", "2a", 0, 0, 0.2956], ["S", "2b", "1/3", "2/3", 0.7633], ["S", "6c", 0.0785, 0.2153, 0.5527], ["S", "6c", 0.1125, 0.5925, 0.2845]], "relaxed_in": "r²SCAN", "starting_structure": "a calculated one from the Materials Project"}, "ground_state": {"method": "r²SCAN", "program": "our DFT code", "energy_above_hull_meV_per_atom": 66, "magnetic_order": "none"}, "notes_on_the_results": {"notes": ["VASP then ran HSE06 on four of the defect's structures and on the perfect cell, with the atoms held. Those are the states that were stable in r²SCAN or might become so, and the hybrid hasn't tested any other charge. The valence-band top is the perfect cell's highest level, moved by r²SCAN's step from its k-point to the true top, and the gap of 3.0 eV is HSE06's by our DFT code.", "As the Fermi level rises through the gap, the defect's charge goes from +1 to −1. (+1/−1) lies 0.74 eV above the valence-band top and 2.26 eV below the conduction-band bottom. It takes more than one electron at once (negative U), and there the charge 0 lies 0.31 eV higher.", "Counting from the valence-band top, the study from r²SCAN's energies, in the same gap, has (+1/0) at 0.65 eV; (0/−1) at 0.65 eV. That study's energy at a charge of 0 isn't plain r²SCAN's, whose self-interaction tends to spread a carrier. The trapped hole's energy is taken from its orbital, as calculated in the same structure without that carrier.", "At a charge of −1, it has 4 S at 2.42 to 2.73 Å, where La had 7 S at 2.79 to 3.11 Å (of which 3 S are now 3.38 to 3.71 Å away), and lies 0.6 Å off the site. At a charge of +1, it has 6 S at 2.46 to 3.14 Å, where La had 7 S at 2.79 to 3.11 Å (of which 1 S is now 4.47 Å away), and lies 0.8 Å off the site, and 3 S atoms have moved 0.9 Å off their sites, and two S have formed a bond of 2.13 Å.", "With self-interaction taken out, the study in r²SCAN traps a hole 0.65 eV from the valence-band top, at a charge of 0. Methods can differ by half an eV or more on such a carrier, even on one structure.", "Much of the conduction-band bottom lies on La, whose 4f levels r²SCAN misplaces, so the defect's levels are less sure than usual.", "HSE06 often makes so wide a gap too narrow, by a few tenths of an eV or, in the widest, by over 2 eV, so levels may lie further from one edge or both than is given, and one just inside the true gap may be missed.", "The remaining notes are on the crystal's structure and ground state.", "The crystal lies 66 meV per atom above another structure of this formula, one from the Materials Project in space group P6_3 too but with its atoms arranged differently."]}, "run_times": {"this_property": ["Our DFT code, r²SCAN single point (24 atoms, 36 k-points): 31 s on 4 vCPUs (Intel Xeon).", "Our DFT code, HSE06 single point with band energies (24 atoms, 36 k-points, bands at 2 k-points): 1.7 min on 32 vCPUs (AMD EPYC).", "Our DFT code, r²SCAN single point with band energies (24 atoms, 45 k-points, bands at 4 k-points): 39 s on 4 vCPUs (Intel Xeon).", "Our DFT code, r²SCAN DFPT Γ-point phonons, permittivity and Born charges with their ground state (24 atoms, 45 k-points, further k-points of its own for the field's response): 2.8 min on 16 vCPUs (Intel Xeon).", "pydefect, finite-size charge corrections, 20 runs: 1 to 3 s each on 4 vCPUs (AMD EPYC), summing to 41 s.", "Its runs, timed or not, include those on the perfect crystal, and the semilocal search for the defect's structures."]}}